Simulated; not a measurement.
{"formula": "CaC2", "space_group": "I4/mmm", "property": "electric field gradients and quadrupole couplings", "method": {"name": "r²SCAN", "program": "dft", "known_error": "In our tests on 74 crystals, 83 quadrupole couplings of various elements lay typically 10% from the measured ones, and within 25% four times in five, though small ones can be far off."}, "notes": ["The gradients are for atoms at rest. Vzz is the tensor's principal value of largest size. A coupling is the size of eQVzz/h, for the isotope's tabulated quadrupole moment Q (Stone, IAEA, INDC(NDS)-0833, 2021).", "The remaining notes are on the crystal's structure and ground state.", "The gap in r²SCAN is typically 20 to 30% too narrow, by our tests."], "values": {"sites": {"Ca": {"Vzz_1e21_V_per_m2": -3.96, "asymmetry": 0.0, "Vzz_axis": "along c (towards a neighbouring C)", "isotope": "43Ca", "quadrupole_coupling_size_MHz": 3.9, "highest_NQR_line_MHz": 0.837}, "C": {"Vzz_1e21_V_per_m2": -7.17, "asymmetry": 0.0}}}, "structure": {"cell": {"a": 3.867, "c": 6.392}, "sites": [["Ca", "2a", 0, 0, 0], ["C", "4e", 0, 0, 0.4021]], "relaxed_in": "r²SCAN", "starting_structure": "a calculated one from the Materials Project"}, "ground_state": {"method": "r²SCAN", "program": "dft", "energy_above_hull_meV_per_atom": 94, "magnetic_order": "none"}, "run_times": {"this_property": ["r²SCAN single point with electric field gradients (3 atoms, 800 k-points): 3 s on 4 vCPUs (Intel Xeon)."]}}